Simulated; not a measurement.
{"material": "amorphous Hf₆₈Al₃₂ oxide", "family": "amorphous high-κ oxides", "design": {"base": "Hf", "second": "Al", "second_percent": 32, "third": null, "third_percent": 0, "fourth": null, "fourth_percent": 0, "nitrogen": 0}, "nominal_atomic_percent": {"Al": 11.27, "Hf": 23.94, "O": 64.79}, "method": "One cell of this glass, which learned potentials quenched from the melt and DFT then relaxed. One cell's values scatter about the glass's. Springs kept the hot anions from pairing. So fast a quench leaves more disorder than a real glass has, and the composition may really crystallise or unmix. VASP then calculated the cells in r²SCAN+rVV10 at one k-point, without spin. A cell counts as relaxed if no force is over 0.15 eV/Å. A learned potential proposes how the ions follow a strain or a field, and directions in which it slides are pinned. That can leave one cell's modulus a fifth too high. The moduli are Voigt's averages, an upper bound. Neighbours are counted within 1.32 times the cation's usual distance to its three nearest anions, and their means are over the cations. The mean bond length averages each kind of bond's median. The formation energy is from the elements' crystals and molecules, whose runs had their own cutoff and k-meshes, with no correction. The electrons' responses are plain r²SCAN's. The spectrum is of independent electrons on a finer mesh, with the empty bands raised by HSE06's shift. Tauc's line is fitted where α is 30,000 to 200,000 per cm, and no gap is given where it ends well below the cells' lowest transitions. The index is at 633 nm, from ε∞ in a finite field, with that spectrum's dispersion.", "check_against_measurements": {"summary": "Against measurements on dense films and bulk glasses of oxides and oxynitrides, this method's mean error, and its root-mean-square error in a change, were: density 1% low and 5% (45 cases); Young's modulus 18% low and 21% (29 cases); index 1% high and 3% (34 cases); dielectric constant κ 3% low and 37% (76 cases); Tauc gap 13% low and 23% (31 cases, and 1 with no value). Over amorphous materials of all sorts, they were 1% high and 2% for 50 bond lengths, and 1% high and 13% for 53 coordination numbers. No formation energy or thermal conductivity was compared.", "properties": {"density": {"bar": "met", "least_change_taken_as_resolved": "12%"}, "Young's modulus": {"bar": "missed, with an error in a change of 21% (23% among films), against a bar of 11% and 64% for predicting no change", "least_change_taken_as_resolved": "26%"}, "refractive index": {"bar": "missed, with an error in a change of 4.1% among films, against a bar of 3.5% and 19% for predicting no change", "least_change_taken_as_resolved": "7%"}, "dielectric constant κ": {"bar": "missed, with an error in a change of 37% (45% among films), against a bar of 15% and 90% for predicting no change", "least_change_taken_as_resolved": "57%"}, "Tauc gap": {"bar": "missed, with an error in a change of 23%, against a bar of 9% and 39% for predicting no change", "least_change_taken_as_resolved": "26%"}, "mean bond length": {"bar": "missed, with an error in a change of 2.7% among films, against a bar of 2% and 22% for predicting no change", "least_change_taken_as_resolved": "4%"}, "mean coordination number": {"bar": "missed, with an error in a change of 13% (15% among films), against a bar of 10% and 69% for predicting no change", "least_change_taken_as_resolved": "17%"}}}, "atoms_in_the_cell": {"Al": 10, "Hf": 24, "O": 63}, "density_g_per_cm3": 8.067, "youngs_modulus_gpa": 161.389, "mean_coordination": 5.912, "mean_bond_length_angstrom": 2.04, "formation_energy_ev_per_atom": -3.6, "static_dielectric_constant": 16.536, "refractive_index": 1.991, "tauc_gap_ev": 5.571, "bulk_modulus_gpa": 131.626, "shear_modulus_gpa": 62.281, "electronic_dielectric_constant": 3.863, "hse06_gap_between_levels_at_gamma_ev": 5.725, "failures": [], "structure_from_the_learned_potential": {"cubic_cell_side_angstrom": 10.473, "positions_angstrom": {"Al": [[10.009, 9.435, 2.124], [6.888, 0.707, 5.818], [0.878, 0.176, 5.748], [6.262, 3.585, 10.381], [6.151, 6.1, 4.756], [4.049, 8.191, 6.939], [1.807, 6.144, 8.255], [0.035, 4.313, 3.138], [7.436, 8.874, 3.85], [0.762, 8.57, 7.885]], "Hf": [[6.972, 3.49, 6.839], [5.38, 7.018, 1.494], [8.807, 0.406, 8.135], [4.51, 4.025, 3.217], [7.759, 7.967, 6.92], [1.503, 1.431, 8.392], [3.694, 1.839, 5.672], [6.956, 1.921, 3.161], [3.115, 9.087, 9.975], [4.319, 1.485, 0.645], [9.545, 2.121, 0.901], [5.984, 6.478, 9.115], [2.199, 7.016, 2.219], [7.891, 4.943, 1.802], [9.579, 4.966, 5.937], [5.445, 0.504, 8.434], [0.056, 7.603, 4.528], [9.153, 7.458, 9.961], [2.38, 4.956, 5.567], [2.26, 4.052, 0.768], [6.905, 9.894, 0.696], [1.766, 1.196, 2.61], [3.783, 3.778, 8.39], [4.624, 9.615, 3.696]], "O": [[8.107, 3.53, 0.26], [5.703, 7.385, 7.309], [8.827, 3.412, 2.766], [2.95, 3.375, 4.459], [1.494, 9.911, 8.918], [7.187, 9.972, 9.122], [6.882, 7.698, 5.0], [2.39, 0.578, 6.543], [2.332, 3.021, 7.151], [9.117, 8.952, 3.615], [9.412, 8.921, 8.221], [0.662, 0.725, 4.156], [7.942, 9.869, 6.355], [1.816, 6.553, 4.382], [0.84, 8.422, 2.801], [10.41, 0.968, 7.031], [5.195, 0.505, 6.314], [3.743, 5.527, 1.885], [6.293, 5.377, 0.454], [4.291, 3.553, 10.409], [0.382, 7.078, 8.928], [6.091, 1.803, 10.03], [1.13, 5.288, 1.989], [4.166, 8.549, 5.243], [7.277, 5.07, 5.636], [6.385, 5.856, 2.988], [8.069, 0.929, 1.665], [4.513, 5.408, 4.742], [6.013, 4.413, 8.617], [6.414, 8.643, 2.427], [2.36, 5.057, 9.513], [4.264, 9.382, 8.192], [3.281, 2.673, 2.034], [6.827, 7.785, 0.116], [0.179, 0.471, 1.582], [5.555, 0.668, 2.076], [6.631, 10.417, 4.193], [0.498, 4.003, 4.826], [9.563, 5.814, 3.79], [8.861, 3.777, 7.298], [0.648, 8.903, 6.04], [3.661, 1.477, 8.942], [7.166, 1.517, 7.542], [7.564, 2.21, 5.139], [6.138, 3.37, 1.967], [9.143, 6.116, 0.901], [9.768, 1.394, 9.533], [7.927, 6.689, 8.525], [2.791, 0.17, 1.034], [1.546, 2.612, 10.049], [1.959, 7.817, 0.472], [0.85, 5.507, 6.858], [4.403, 7.256, 10.119], [0.697, 2.928, 2.035], [9.261, 7.018, 6.075], [3.416, 5.454, 7.279], [2.458, 7.753, 7.745], [3.316, 0.568, 3.925], [3.927, 8.162, 2.449], [5.259, 2.44, 4.19], [4.966, 10.01, 10.415], [4.919, 3.015, 6.852], [8.975, 9.034, 0.759]]}}, "structure_relaxed_by_dft": {"cubic_cell_side_angstrom": 10.461, "positions_angstrom": {"Al": [[9.998, 9.439, 2.124], [6.889, 0.712, 5.812], [0.872, 0.168, 5.732], [6.261, 3.584, 10.377], [6.122, 6.102, 4.77], [4.04, 8.192, 6.915], [1.814, 6.133, 8.245], [0.031, 4.315, 3.134], [7.424, 8.868, 3.852], [0.762, 8.556, 7.874]], "Hf": [[6.959, 3.488, 6.849], [5.378, 7.011, 1.491], [8.797, 0.404, 8.122], [4.513, 4.02, 3.215], [7.75, 7.959, 6.912], [1.491, 1.429, 8.383], [3.692, 1.827, 5.659], [6.967, 1.914, 3.157], [3.117, 9.069, 9.977], [4.313, 1.489, 0.646], [9.556, 2.127, 0.886], [5.973, 6.469, 9.102], [2.196, 7.017, 2.233], [7.879, 4.94, 1.819], [9.567, 4.948, 5.941], [5.43, 0.506, 8.416], [0.037, 7.597, 4.52], [9.153, 7.453, 9.951], [2.375, 4.948, 5.56], [2.26, 4.065, 0.778], [6.899, 9.886, 0.686], [1.767, 1.202, 2.608], [3.773, 3.766, 8.392], [4.635, 9.623, 3.657]], "O": [[8.098, 3.525, 0.27], [5.689, 7.377, 7.294], [8.822, 3.401, 2.763], [2.947, 3.363, 4.452], [1.503, 9.892, 8.906], [7.176, 9.952, 9.098], [6.889, 7.683, 4.994], [2.386, 0.565, 6.523], [2.334, 3.007, 7.142], [9.102, 8.938, 3.603], [9.405, 8.913, 8.215], [0.642, 0.694, 4.132], [7.944, 9.859, 6.338], [1.796, 6.549, 4.375], [0.839, 8.422, 2.797], [10.399, 0.964, 7.013], [5.194, 0.498, 6.294], [3.732, 5.515, 1.883], [6.291, 5.379, 0.454], [4.292, 3.55, 10.407], [0.386, 7.063, 8.911], [6.086, 1.8, 10.02], [1.122, 5.291, 1.992], [4.185, 8.546, 5.213], [7.251, 5.062, 5.637], [6.35, 5.84, 2.998], [8.068, 0.931, 1.65], [4.487, 5.407, 4.747], [6.004, 4.401, 8.616], [6.407, 8.635, 2.427], [2.361, 5.048, 9.505], [4.252, 9.371, 8.181], [3.28, 2.677, 2.039], [6.807, 7.785, 0.117], [0.185, 0.479, 1.56], [5.554, 0.663, 2.076], [6.635, 10.414, 4.186], [0.501, 3.999, 4.818], [9.53, 5.801, 3.783], [8.843, 3.78, 7.325], [0.63, 8.888, 6.036], [3.649, 1.475, 8.944], [7.155, 1.511, 7.528], [7.562, 2.217, 5.136], [6.135, 3.367, 1.963], [9.127, 6.104, 0.898], [9.777, 1.394, 9.507], [7.91, 6.694, 8.525], [2.791, 0.163, 1.052], [1.552, 2.609, 10.047], [1.942, 7.806, 0.476], [0.849, 5.482, 6.86], [4.394, 7.253, 10.109], [0.7, 2.934, 2.036], [9.254, 6.995, 6.081], [3.413, 5.446, 7.276], [2.45, 7.74, 7.71], [3.313, 0.575, 3.912], [3.923, 8.16, 2.426], [5.262, 2.434, 4.183], [4.963, 10.011, 10.402], [4.916, 2.991, 6.86], [8.963, 9.027, 0.76]]}}, "run_times": ["melt and quench on the learned potential PET-MAD-S 1.6 (with VASP's single points, to correct its pressure), 6 runs (97 to 102 atoms): 4,444 to 12,273 s each on 4 vCPUs (AMD EPYC).", "r²SCAN+rVV10 relaxation in VASP, 6 runs (97 to 102 atoms): 190 to 463 s each on 16 vCPUs (AMD EPYC, Intel Xeon).", "r²SCAN response to a field in VASP, 4 runs (97 to 102 atoms): 680 to 1,281 s each on 16 vCPUs (AMD EPYC, Intel Xeon).", "r²SCAN+rVV10 force constants in VASP, 4 runs (97 to 102 atoms): 431 to 697 s each on 16 vCPUs (AMD EPYC).", "r²SCAN+rVV10 elastic constants in VASP, 6 runs (97 to 102 atoms): 684 to 2,254 s each on 16 vCPUs (AMD EPYC, Intel Xeon).", "HSE06 levels in VASP, 4 runs (97 to 102 atoms): 138 to 263 s each on 16 vCPUs (AMD EPYC, Intel Xeon).", "r²SCAN optical spectrum in VASP, 4 runs (97 to 102 atoms): 294 to 1,112 s each on 16 vCPUs (AMD EPYC)."]}